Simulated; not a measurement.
{"formula": "VF4", "space_group": "P2_1/c", "property": "lattice thermal conductivity", "of": {"temperature_K": 600}, "method": {"name": "the phonons' Boltzmann equation with three-phonon, four-phonon and isotope scattering but none by spins, and wave-like tunnelling between branches, on forces from r²SCAN+U+rVV10", "program": "The DFT code, phono3py 4.13 and FourPhonon 1.3, with our own scripts for the force constants", "known_error": "In our tests near 300 K, some in PBEsol, crystals that were too anharmonic for this method or had imaginary modes came out at 0.3 to 4 times the measured value."}, "notes": ["The forces are those of the antiferromagnetic state that was calculated, at 0 K. Heat that the spins carry is left out, and so is their scattering of phonons. That scattering would lower the lattice's part, above all where the spins are disordered. In our test at 300 K, MnF₂, MnO and MnTe, and NiO and Fe₂O₃ with a U, came out at 0.7 to 1.4 times their measured conductivities, but Cr₂O₃ at 3.4 times.", "An element's sites are numbered in the order in which the structure lists them.", "Wavevectors q are in the reciprocal axes of the conventional cell.", "The remaining notes are on the crystal's structure and ground state.", "In our tests on five chlorides and bromides, the gap in r²SCAN with a U was up to 1.5 eV too narrow. We have tested no fluoride, whose gap may be several eV too narrow.", "r²SCAN+U+rVV10 can choose the wrong magnetic order, or give one to a crystal that really has none.", "A U can give moments to a compound with one d electron that really has none, as it does the metal SrVO₃, and VO₂, whose ions really pair."], "caution": "Some of these results are doubtful; see the notes after them.", "values": {"conductivity_W_per_m_K": null}, "structure": {"cell": {"a": 5.201, "b": 4.931, "c": 5.333, "beta": 118.1}, "sites": [["V", "2a", 0, 0, 0], ["F", "4e", 0.1055, 0.1879, 0.3516], ["F", "4e", 0.3507, 0.625, 0.6357]], "relaxed_in": "r²SCAN+U+rVV10 (U = 1 eV on V)", "starting_structure": "a measured one from the Crystallography Open Database"}, "ground_state": {"method": "r²SCAN+U+rVV10", "program": "dft", "energy_above_hull_meV_per_atom": 0, "magnetic_order": "antiferromagnetic"}, "notes_on_the_results": {"notes": ["The conductivity isn't settled, since at 600 K the calculated widths of its phonons are on average 13.4% of their frequencies, and we trust this perturbation theory only up to 8%. Without four-phonon scattering, whose calculated rates are unsure once they are so high, the mean width would be 7.5%. The fitted force constants give no imaginary phonon.", "Much of the heat would pass by tunnelling between modes, which this method overestimates in a crystal of weakly bound layers, chains or molecules. The solution itself came to 1.61 W/(m K), as a mean over directions. That and the figures below may be far off, and count as no values. In our tests, crystals that were too anharmonic mostly came out at 0.4 to 0.9 times their measured conductivities, but CuI at 4 times. The force constants were fitted to the forces in 142 randomly displaced supercells, with Born charges found by perturbation theory with PBEsol+U, on the crystal as relaxed in that, with a U of 2.4 eV on V.", "By direction, the solution came to 1.14 W/(m K) along a, 1.70 along b and 2.28 along c, and its principal values are 0.86, 1.70 and 2.29. The lowest lies 2° from the normal to b and c. The lowest isn't settled, since much of it is tunnelling between modes, which this method overestimates across weakly bound layers or chains.", "The heat capacity is 3.20 MJ/(m³ K). In displacements as large as classical thermal motion's, the cubic forces are 25% of the harmonic ones. The strongest bonds set that figure, which says little of a loosely held atom. Over all the modes, most of which carry little heat, the phonons' widths are on average 13.4% of their frequencies, and would be 7.5% without four-phonon scattering. Four-phonon collisions make 38% of the scattering of those that carry the heat.", "Half of the heat is carried by phonons below 92 cm⁻¹, and nine tenths below 521, in a spectrum that reaches 868 and whose widest gap runs from 701 to 759. Half is carried by free paths of over 0.97 nm, in modes that hold 4.2% of the heat capacity. Half is carried by phonons that are faster than 2.7 km/s, and half by those that live longer than 0.37 ps. These medians follow whichever modes still carry the heat, so more scattering can raise them.", "By frequency, in steps of 100 cm⁻¹ from zero, the shares of the heat are 52, 13, 10, 7, 8, 5 and 3%, with 3% above 700. By branch, counted from the lowest at each wavevector, the first 6 carry 14, 20, 19, 3, 2 and 2%, and the other 24 together 41%.", "These are the 8 modes with the largest shares of the heat on this mesh of 891 wavevectors, each with its number of equivalent wavevectors, its frequency, speed and lifetime, and their joint share: branch 3 at q = (0, 0, 1/9), ×2, 37 cm⁻¹, 4.8 km/s, 5.0 ps, 2.0%; branch 3 at q = (1/9, 1/11, 0), ×4, 36 cm⁻¹, 4.4 km/s, 3.4 ps, 1.8%; branch 3 at q = (1/9, 0, −1/9), ×2, 37 cm⁻¹, 4.8 km/s, 3.5 ps, 1.4%; branch 2 at q = (1/9, 1/11, −1/9), ×4, 23 cm⁻¹, 3.1 km/s, 4.8 ps, 1.3%; branch 3 at q = (0, 1/11, 0), ×2, 28 cm⁻¹, 4.4 km/s, 4.7 ps, 1.2%; branch 2 at q = (1/9, 1/11, 0), ×4, 31 cm⁻¹, 4.2 km/s, 2.5 ps, 1.2%; branch 2 at q = (0, 1/11, 1/9), ×4, 24 cm⁻¹, 2.6 km/s, 6.2 ps, 1.1%; branch 2 at q = (0, 0, 1/9), ×2, 33 cm⁻¹, 4.3 km/s, 3.6 ps, 1.1%. The modes nearest Γ also stand for the longer waves that the mesh misses, so their shares, and those of the lowest frequencies, depend on the mesh. The four-phonon rates are sampled at random, so the lifetime and share of a mode that is scattered mostly that way can be far off.", "It would be 53% higher without four-phonon scattering, the same with one isotope of each element, and 2% lower by relaxation times, which treat every collision as resisting the flow. Tunnelling between modes gives 43% of it, or 0.70 W/(m K), which is left out of the shares of the heat above. Our own correction for the longest sound waves, which phono3py's mesh samples poorly, gives 5% of the conductivity. In grains of 100 nm, whose walls scatter every phonon, it is 1.57 W/(m K), or 98% as much. Of the heat in those grains, tunnelling aside, half is carried below 101 cm⁻¹ and nine tenths below 529, and the lowest three branches carry 51%. Tunnelling isn't calculated again for the mean values without four-phonon scattering, with one isotope of each element and in grains, but is held at 0.70 W/(m K).", "By the fitted force constants, the lowest optical mode at Γ is 81 cm⁻¹, with 100% of its kinetic energy on F (50% on F1 and 50% on F2); and the lowest mode of the waves that double the cell, at q = (1/2, 0, 0), is 42 cm⁻¹, moving the atoms mostly along c, with 54% of its kinetic energy on V and 46% on F (33% on F1 and 12% on F2).", "At 600 K its phonons are strongly damped. Heat then also shifts their frequencies, which is left out, and can change the value by a third or more.", "A separate calculation of its harmonic spectrum, by frozen waves, found no imaginary mode at its own wavevectors.", "The remaining notes are on the crystal's structure and ground state.", "Its volume ends 6% smaller than in the measured structure from which it began. The calculation leaves out thermal and zero-point expansion."]}, "run_times": {"this_property": ["Drawing of randomly displaced supercells: 3 s on 4 vCPUs (Intel Xeon).", "r²SCAN+U+rVV10 single point, 142 runs (spin-polarised): from 9 s (40 atoms, 2×2×2 k-mesh) to 47 s (50 atoms, 12 k-points) on 16 vCPUs (AMD EPYC), summing to 42 min.", "r²SCAN+U+rVV10 single point, 4 runs (30 atoms, 2×2×2 k-mesh, spin-polarised): 19 to 21 s each on 4 vCPUs (AMD EPYC), summing to 81 s.", "PBEsol+U single point, 4 runs (10 atoms, spin-polarised): from 7 s (36 k-points, light settings) to 12 s (96 k-points) on 4 vCPUs (AMD EPYC), summing to 35 s.", "PBEsol+U search for the lowest filling of the orbitals, 2 runs (10 atoms, 3×3×3 k-mesh, spin-polarised, light settings): 5 to 9 s each on 4 vCPUs (AMD EPYC).", "PBEsol+U relaxation, 3 runs (10 atoms, spin-polarised): from 8 s (72 k-points, 2 steps) to 18 s (264 k-points, 2 steps) on 16 vCPUs (AMD EPYC), summing to 44 s.", "PBEsol+U single point with band energies, 2 runs (10 atoms, 264 k-points, spin-polarised): 14 s (bands at 68 k-points) and 17 s (bands at 204 k-points) on 16 vCPUs (AMD EPYC).", "PBEsol+U DFPT permittivity and Born charges with their ground state (10 atoms, 120 k-points, 320-point k-mesh for the field's response in a reduced basis, 960-point k-mesh for the sum of the electric susceptibility, spin-polarised): 3.6 min on 16 vCPUs (AMD EPYC).", "phono3py and FourPhonon, phonon Boltzmann transport with three-phonon scattering and randomly sampled four-phonon processes, after a fit of force constants to given forces (10 atoms, 891 three-phonon q-points): 3.8 min on 16 vCPUs (Intel Xeon).", "Together these used 14 vCPU-hours."]}}